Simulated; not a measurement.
{"formula": "La2Pd4InSi3", "space_group": "P-4m2", "property": "plasma frequency and Fermi velocity", "method": {"name": "r²SCAN", "program": "The DFT code and BoltzTraP2 26.3.1", "known_error": "In our tests on 28 metals, its plasma frequencies missed the measured ones by 13% in the median and were mostly too high, most of all in the magnets Fe and FeSn, at 1.7 and 2.6 times the measured."}, "notes": ["BoltzTraP2 interpolated the bands from 660 irreducible k-points. The sums over the Fermi surface are at 300 K, without spin–orbit coupling. The plasma frequency is Drude's, unscreened. All electrons are taken to have one mean free path λ, which isn't calculated. Correlations that make electrons heavier are left out."], "structure": {"cell": {"a": 4.325, "c": 10.356}, "sites": [["La", "2g", 0, 0.5, 0.2428], ["Pd", "1a", 0, 0, 0], ["Pd", "1b", 0.5, 0.5, 0], ["Pd", "2g", 0, 0.5, 0.6456], ["In", "1c", 0.5, 0.5, 0.5], ["Si", "1d", 0, 0, 0.5], ["Si", "2g", 0, 0.5, 0.8794]], "relaxed_in": "r²SCAN", "starting_structure": "a calculated one from the Alexandria database"}, "values": {"plasma_frequency_eV": 4.27, "rms_fermi_velocity_1e5_m_per_s": 4.93, "resistivity_times_mean_free_path_1e-16_ohm_m2": 14.5, "lowest_plasma_frequency_eV": 3.06, "highest_plasma_frequency_eV": 4.77, "resistivity_times_mean_free_path_along_best_axis_1e-16_ohm_m2": 11.5, "resistivity_times_mean_free_path_along_worst_axis_1e-16_ohm_m2": 30.0}, "ground_state": {"method": "r²SCAN", "program": "dft", "energy_above_hull_meV_per_atom": 38, "magnetic_order": "none"}, "notes_on_the_results": {"notes": ["The plasma frequency is 4.77 eV in the ab plane and 3.06 along c, with a root mean square of 4.27. On their own k-mesh, these sums have 0.56 states per eV and atom at the Fermi level.", "The resistivity times λ is 11.5 × 10⁻¹⁶ Ω m² in the ab plane and 30.0 along c, with a harmonic mean of 14.5."]}, "run_times": {"this_property": ["r²SCAN single point with band energies (10 atoms, 256 k-points, bands at 50 k-points): 25 s on 4 vCPUs (AMD EPYC).", "r²SCAN single point with band energies, 6 runs (10 atoms, 256 k-points): from 14 s (bands at 115 k-points) to 32 s (bands at 320 k-points) on 16 vCPUs (AMD EPYC), summing to 2.5 min.", "BoltzTraP2, band interpolation and Boltzmann transport, 4 runs (10 atoms, 7 bands): from 5 s (50 irreducible k-points) to 9 s (660 irreducible k-points) on 4 vCPUs (AMD EPYC), summing to 25 s.", "Together these used 43 vCPU-minutes."]}}